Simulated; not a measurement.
{"formula": "Sr2Ir4ZnGe3", "space_group": "P-4m2", "property": "orbital make-up of the electronic states", "method": {"name": "r²SCAN, with Löwdin's projections of the states", "program": "our DFT code", "known_error": "In our tests on 61 crystals, our DFT code and VASP agreed within 0.05 eV on a centre and 1 point on a share nine times in ten, but another choice of orbitals often changes a share by 10 to 60% of itself, and typically moves a centre by 0.1 eV, or by 0.3 for an early metal's d and 0.7 for a metal's p."}, "notes": ["Our DFT code projects the states on free atoms' orbitals, made orthogonal by Löwdin's method, and our own script averages over energy, so counts and shares are approximate.", "A shell's centre is the mean energy of the middle 80% of its filled states, over all its element's atoms, and its marks are the means around their 10% and 90% points. Its count includes its share of the bonds, so a formally empty shell has one too.", "In our tests against measurement (in arXiv:1505.05245 and arXiv:2007.11150), r²SCAN put the d states of Zn and Cd 1.6 to 3.2 eV too high.", "Energies are from the Fermi level, and states are counted down to −12 eV, or −17 for Zn 3d, Ge 4s and Ge 4p. A shell may have gaps between its marks, so its centre is a mean and needn't be a level. Weight in a distant band can pull a mark far out, and the centre too.", "Densities of states are of both spins, and are converged to about 5%, except beside narrow peaks and in dips. Those at the Fermi level are averaged over about 0.1 eV, so beside a steep edge they take in its tail.", "The rest of the states lies in shells that aren't named, such as most elements' outer s, or in no orbital, as between the atoms. Most metals' empty p shells aren't projected on, so their neighbours' counts and shares take in part of that weight.", "The empty d shell of Sr is projected on for the shares, and not for the counts.", "The d shell of Sr is wide enough to take in part of the neighbours' states, so its weight at the Fermi level can be too high.", "These states are calculated without spin–orbit coupling, which would split Ir 5d."], "values": {"filled_shells": {"Ir 5d": {"electrons_per_atom": 8.3, "centre_eV": -2.77, "lower_mark_eV": -5.1, "upper_mark_eV": -1.3}, "Zn 3d": {"electrons_per_atom": 10.0, "centre_eV": -7.3, "lower_mark_eV": -7.4, "upper_mark_eV": -6.7}, "Ge 4s": {"electrons_per_atom": 1.5, "centre_eV": -9.47, "lower_mark_eV": -10.6, "upper_mark_eV": -4.0}, "Ge 4p": {"electrons_per_atom": 3.0, "centre_eV": -3.99, "lower_mark_eV": -6.1, "upper_mark_eV": -1.1}}, "states_at_the_fermi_level_per_eV_per_atom": 0.34, "mean_states_per_eV_per_atom_in_ranges_from_the_fermi_level": {"−1.5 to 0 eV": 0.44, "−0.3 to 0 eV": 0.33, "0 to 0.3 eV": 0.37, "0 to 1.5 eV": 0.45}, "shares_at_the_fermi_level_percent": {"Ir 5d": 42, "Ge 4p": 23, "Sr 4d": 16, "Ge 4s": 5, "the rest": 14}, "states_at_the_fermi_level_per_eV_per_atom_of_its_element": {"Sr 4d": 0.27, "Ir 5d": 0.36, "Zn 3d": 0.013, "Ge 4s": 0.054, "Ge 4p": 0.26}}, "structure": {"cell": {"a": 4.254, "c": 10.307}, "sites": [["Sr", "2g", 0, 0.5, 0.2518], ["Ir", "1a", 0, 0, 0], ["Ir", "1b", 0.5, 0.5, 0], ["Ir", "2g", 0, 0.5, 0.6308], ["Zn", "1c", 0.5, 0.5, 0.5], ["Ge", "1d", 0, 0, 0.5], ["Ge", "2g", 0, 0.5, 0.874]], "relaxed_in": "r²SCAN", "starting_structure": "a calculated one from the Alexandria database"}, "ground_state": {"method": "r²SCAN", "program": "our DFT code", "energy_above_hull_meV_per_atom": 7, "magnetic_order": "none"}, "notes_on_the_results": {"notes": ["Within 1.5 eV of the Fermi level the density of states, per eV and atom and averaged over about 0.1 eV, is highest (0.93) at the lower end of that range. Within 1.5 eV of the Fermi level it is lowest (0.31) at −0.75 eV."]}, "run_times": {"this_property": ["Our DFT code, r²SCAN single point with density of states, 2 runs (10 atoms, 256 k-points, 1,792-point k-mesh for the density of states): 34 to 37 s each on 16 vCPUs (AMD EPYC).", "Of these, the runs added for the analysis of the shells (methods run: r²SCAN) used 9.1 vCPU-minutes.", "Of these, the runs added for the analysis of the Fermi level (methods run: r²SCAN) used 9.9 vCPU-minutes.", "A calculation may also rest on runs that weren't added for it."]}}